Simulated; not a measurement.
{"formula": "NaCl", "space_group": "Fm-3m", "property": "the elastic constants, and the bulk, shear and Young's moduli", "method": {"name": "small strains, starting from the crystal as relaxed in revPBE", "program": "our DFT code", "run_in": "revPBE", "as_run": ["Our DFT code strained the relaxed crystal, in revPBE."], "in_general": "The cell is strained slightly along each independent direction, its atoms are relaxed, and the elastic constants are read from the stresses, in the ground state's own method and magnetic order. The moduli are Hill's means for a dense polycrystal at 0 K. They say how a perfect crystal gives at first, and nothing of when it yields or breaks. Our DFT code, VASP or ABINIT gives the forces and stresses, and our own scripts fit the constants to them. Outside our DFT code they also relax the atoms, and they correct VASP's stress for its cutoff."}, "notes": ["Our DFT code strained the relaxed crystal, in revPBE."], "values": {"bulk_modulus_in_GPa": 20, "shear_modulus_in_GPa": 12, "Young's_modulus_in_GPa": 31}, "structure": {"cell": {"a": 5.825}, "sites": [["Na", "4a", 0, 0, 0], ["Cl", "4b", 0.5, 0.5, 0.5]], "relaxed_in": "revPBE", "starting_structure": "a measured one from the Crystallography Open Database"}, "notes_on_the_results": {"notes": ["Elastic constants in GPa (atoms relaxed under strains of about 1%): C₁₁ = 37.0, C₁₂ = 10.9, C₄₄ = 11.9.", "A polycrystal, by Hill's mean: bulk modulus 19.6 GPa, shear modulus 12.4 GPa, Young's modulus 30.7 GPa, Poisson's ratio 0.24."]}, "run_times": {"this_calculation": ["Our DFT code, revPBE relaxation in a fixed cell for the elastic constants, 2 runs (2 atoms, 7×7×7 k-mesh, 1 step): 1 s each on 4 vCPUs (Intel Xeon)."]}}